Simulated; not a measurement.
{"formula": "La4SbAsTe2", "space_group": "P2/m", "property": "relaxed structure and formation energy", "method": {"name": "r²SCAN+rVV10", "program": "dft"}, "notes": ["A learned potential took the relaxation's first steps, and DFT finished it. No distortion of lower symmetry was looked for, except any that an order of spins or orbitals brings, so the crystal may be unstable against one.", "The values with spin–orbit coupling rest on a further run, with no atom moved. All the others leave it out.", "The hull is built from a list of measured and predicted phases of these elements, in the same method. Most of those were relaxed by a learned potential and then loosely by DFT, which in a few left the potential's cell as it was.", "The states at the Fermi level are averaged over about 0.1 eV.", "A label such as La1 counts that element's sites, in the structure's order.", "The formation energy is relative to double hcp La, rhombohedral Sb, grey As and trigonal Te.", "Our list of phases has no other structure of this formula, so none was compared."], "structure": {"cell": {"a": 7.833, "b": 4.507, "c": 7.907, "beta": 109.14}, "sites": [["La", "2m", 0.2665, 0, 0.7717], ["La", "2n", 0.2547, 0.5, 0.235], ["Sb", "1a", 0, 0, 0], ["As", "1e", 0.5, 0.5, 0], ["Te", "1f", 0, 0.5, 0.5], ["Te", "1g", 0.5, 0, 0.5]], "relaxed_in": "r²SCAN+rVV10", "before_relaxation": {"source": "a calculated one from the Alexandria database", "space_group": "P2/m", "cell": {"a": 7.86, "b": 4.526, "c": 7.913, "beta": 109.26}, "sites": [["La", "2m", 0.2664, 0, 0.7711], ["La", "2n", 0.2553, 0.5, 0.2356], ["Sb", "1a", 0, 0, 0], ["As", "1e", 0.5, 0.5, 0], ["Te", "1f", 0, 0.5, 0.5], ["Te", "1g", 0.5, 0, 0.5]]}}, "values": {"formation_energy_eV_per_atom": -1.804, "energy_above_hull_meV_per_atom": 11, "cohesive_energy_eV_per_atom": 5.28, "band_gap_eV": 0.0, "states_at_fermi_level_per_eV_per_atom": 0.44, "unenhanced_sommerfeld_coefficient_mJ_per_K2_per_mol_of_atoms": 1.05, "density_g_per_cm3": 6.34, "volume_Å3_per_atom": 32.96, "magnetic_order": "none", "formation_energy_with_spin_orbit_eV_per_atom": -1.802, "band_gap_with_spin_orbit_eV": 0.0, "states_at_fermi_level_with_spin_orbit_per_eV_per_atom": 0.44, "dimensions_of_bonding": 3, "is_polar": false, "nearest_neighbours_Å": {"La–As": 3.08, "La–Sb": 3.17, "La–Te": 3.24}, "neighbours": {"La1": "2 As at 3.08 Å, 1 Sb at 3.18 Å and 3 Te (1 at 3.25 and 2 at 3.33 Å)", "La2": "1 As at 3.08 Å, 2 Sb at 3.17 Å and 3 Te (2 at 3.24 and 1 at 3.33 Å) [LaAsTe₃, with angles of 87, 88, 92 and 178°]", "Sb": "6 La (4 at 3.17 and 2 at 3.18 Å) [octahedron, angles 86 to 94°]", "As": "6 La at 3.08 Å", "Te1": "6 La at 3.33 Å", "Te2": "6 La (4 at 3.24 and 2 at 3.25 Å)"}, "lowest_mixture_of_other_formulas": [{"formula": "La2AsTe", "space_group": "R-3m", "share_of_atoms": 0.5, "formation_energy_eV_per_atom": -1.906, "structure_is_from": "Alexandria"}, {"formula": "La2SbTe", "space_group": "R-3m", "share_of_atoms": 0.5, "formation_energy_eV_per_atom": -1.725, "structure_is_by_analogy": true}], "energy_above_that_mixture_meV_per_atom": 11}, "notes_on_the_results": {"notes": ["Through its 2 As and 3 Te, La1 shares edges with 8 La, and corners with 9 La (La–As/Te–La 88 to 180°). Through its 1 As and 3 Te, La2 shares edges with 5 La, and corners with 10 La (La–As/Te–La 88 to 180°). That count leaves out Sb.", "No lower state came from starting with parallel spins."], "on_the_method": {"known_error": "On compounds with a large volume per atom in our tests, it missed measured formation enthalpies by 0.06 eV per atom and volumes by 1.7% on average. Its competing phases and elements may have used any of our builds. Put on one zero, their energies agreed within 0.13 meV per atom in nine of ten, but about one magnetic run in fifty ended in another state."}}, "run_times": {"relaxation_and_ground_state": ["The learned potential PET-MAD, first guess at the structure, which DFT may not use (8 atoms): 13 s on 4 vCPUs (AMD EPYC).", "r²SCAN+rVV10 single point, 2 runs (8 atoms): 12 s (120 k-points, light settings) and 17 s (32 k-points, spin-polarised) on 4 vCPUs (AMD EPYC).", "r²SCAN+rVV10 single point, 3 runs (8 atoms): from 8 s (120 k-points, spin-polarised, light settings) to 13 s (336 k-points) on 16 vCPUs (AMD EPYC), summing to 32 s.", "r²SCAN+rVV10 relaxation (8 atoms, 128 k-points, 5 steps): 12 s on 16 vCPUs (AMD EPYC).", "r²SCAN+rVV10 single point with band energies (8 atoms, 168 k-points, bands at 270 k-points): 16 s on 16 vCPUs (AMD EPYC).", "r²SCAN+rVV10 single point with density of states (8 atoms, 80 k-points, 640-point k-mesh for the density of states): 12 s on 16 vCPUs (AMD EPYC).", "r²SCAN+rVV10+SOC single point with density of states (8 atoms, 80 k-points, 640-point k-mesh for the density of states): 52 s on 16 vCPUs (AMD EPYC).", "Together these used 36 vCPU-minutes."]}}